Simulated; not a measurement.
{"formula": "Ba3Mg2Ag4", "space_group": "C2/m", "property": "electric field gradients and quadrupole couplings", "method": {"name": "r²SCAN", "program": "dft", "known_error": "In our tests on 74 crystals, 83 quadrupole couplings of various elements lay typically 10% from the measured ones, and within 25% four times in five, though small ones can be far off."}, "notes": ["The gradients are for atoms at rest. Vzz is the tensor's principal value of largest size. A coupling is the size of eQVzz/h, for the isotope's tabulated quadrupole moment Q (Stone, IAEA, INDC(NDS)-0833, 2021). A site's number counts its element's sites in the structure's order."], "caution": "Some of these results are doubtful; see the notes after them.", "values": {"sites": {"Ba1": {"Vzz_1e21_V_per_m2": -4.07, "asymmetry": 0.19, "isotope": "137Ba", "quadrupole_coupling_size_MHz": 23.2, "highest_NQR_line_MHz": 11.7}, "Ba2": {"Vzz_1e21_V_per_m2": -4.15, "asymmetry": 0.58, "isotope": "137Ba", "quadrupole_coupling_size_MHz": 23.7, "highest_NQR_line_MHz": 12.5}, "Mg": {"Vzz_1e21_V_per_m2": 0.29, "asymmetry": 0.87, "Vzz_axis": "at 72° to its shortest bond (to Ag)", "isotope": "25Mg", "quadrupole_coupling_size_MHz": 1.38, "highest_NQR_line_MHz": 0.374}, "Ag1": {"Vzz_1e21_V_per_m2": -3.85, "asymmetry": 0.92}, "Ag2": {"Vzz_1e21_V_per_m2": 8.25, "asymmetry": 0.29}}}, "structure": {"cell": {"a": 12.591, "b": 4.879, "c": 9.642, "beta": 110.61}, "sites": [["Ba", "2a", 0, 0, 0], ["Ba", "4i", 0.3717, 0, 0.3023], ["Mg", "4i", 0.322, 0, 0.6511], ["Ag", "4i", 0.0921, 0, 0.4255], ["Ag", "4i", 0.2753, 0, 0.9303]], "relaxed_in": "r²SCAN", "starting_structure": "a calculated one from the Alexandria database"}, "ground_state": {"method": "r²SCAN", "program": "dft", "energy_above_hull_meV_per_atom": 34, "magnetic_order": "none"}, "notes_on_the_results": {"notes": ["At Ba1, Ba2, Ag1 and Ag2, a coarser mesh of k-points may change the gradient by up to a quarter, or by 0.04 × 10²¹ V/m² where it is small.", "Where the asymmetry is near 1, Vzz's sign and axis say little."]}, "run_times": {"this_property": ["r²SCAN single point with electric field gradients, 2 runs (9 atoms): 24 s (768 k-points) and 43 s (1,512 k-points) on 16 vCPUs (AMD EPYC)."]}}